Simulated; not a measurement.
{"formula": "Ni3Cr10O18", "space_group": "P-3", "property": "Bader charges", "method": {"name": "r²SCAN+U (U = 2.4 eV on Ni and 1 eV on Cr), with Bader's analysis of the density", "program": "our DFT code", "known_error": "In our tests on over 100 crystals, our DFT code's and VASP's mean charges of an element differed by 0.01 e in the median, and by about 0.3 e at most, in perchlorates, where our DFT code's match a calculation with all the electrons."}, "notes": ["Sites are numbered by element in the order of the structure's list, and are given only where an element's atoms differ by 0.05 e or more.", "A Bader charge is not an oxidation state: in a salt it's usually smaller, and in an alloy it also counts how the atoms share the space.", "Our own script averages the atoms' charges, and gives any maximum of the density on a bond between two like atoms of a non-metal or metalloid to those atoms.", "The remaining notes are on the crystal's structure and ground state.", "In our tests on oxides, the gap in r²SCAN with a U missed measured ones by 0.5 eV on average, and was about as often too wide as too narrow.", "r²SCAN+U can choose the wrong magnetic order, or give one to a crystal that really has none."], "structure": {"cell": {"a": 4.965, "c": 14.051}, "sites": [["Ni", "1a", 0, 0, 0], ["Ni", "2d", "1/3", "2/3", 0.02], ["Cr", "2c", 0, 0, 0.1719], ["Cr", "2c", 0, 0, 0.3529], ["Cr", "2d", "1/3", "2/3", 0.3241], ["Cr", "2d", "1/3", "2/3", 0.514], ["Cr", "2d", "1/3", "2/3", 0.8208], ["O", "6g", 0.005, 0.315, 0.7426], ["O", "6g", 0.0305, 0.6872, 0.9114], ["O", "6g", 0.0287, 0.3602, 0.4194]], "relaxed_in": "r²SCAN+U (U = 2.4 eV on Ni and 1 eV on Cr)", "starting_structure": "a calculated one from the Open Quantum Materials Database"}, "values": {"mean_charges_e": {"Ni": 1.3, "Cr": 1.86, "O": -1.25}, "charges_of_unlike_sites_e": {"Ni1": 1.25, "Ni2": 1.32, "Cr1": 1.8, "Cr2": 1.86, "Cr3": 1.87, "Cr4": 1.87, "Cr5": 1.88}, "mean_basin_volumes_Å3": {"Ni": 8.4, "Cr": 7.6, "O": 11.0}}, "ground_state": {"method": "r²SCAN+U", "program": "our DFT code", "energy_above_hull_meV_per_atom": 51, "magnetic_order": "antiferromagnetic"}, "run_times": {"this_property": ["Our DFT code, r²SCAN+U single point with Bader charges (62 atoms, 75 k-points, spin-polarised): 3.9 min on 16 vCPUs (Intel Xeon)."]}}